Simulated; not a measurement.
{"formula": "NpHf2Se6", "space_group": "C2/m", "property": "band gap", "method": {"name": "HSE06, without phonons or spin–orbit coupling", "program": "dft", "known_error": "We have no test on such magnets, and in our tests on four magnetic dioxides of actinides HSE06 missed the measured gap by 0.3 eV on average."}, "notes": ["Whether the gap is direct is judged in the zone of the magnetic cell, which is twice as large as the crystal's primitive cell and folds its bands.", "Spin–orbit coupling, which is left out, splits a partly filled f shell, and may change this gap markedly.", "The remaining notes are on the crystal's structure and ground state.", "A partly filled 5f shell has several states in r²SCAN, and a calculation can end in one that is up to 0.1 eV per atom above the lowest, with another gap and another ranking of the magnetic orders.", "The ground state's moments on neptunium are the spins alone, without the orbital moments that spin–orbit coupling brings. The real moments on neptunium, and their order, may be quite different, or they may vanish.", "r²SCAN puts the filled 5f levels of neptunium too high and the empty ones too low, so the real gap may be much wider than r²SCAN's.", "r²SCAN+rVV10 can choose the wrong magnetic order, or give one to a crystal that really has none."], "structure": {"cell": {"a": 16.806, "b": 3.871, "c": 7.763, "beta": 102.48}, "sites": [["Np", "2a", 0, 0, 0], ["Hf", "4i", 0.3295, 0, 0.6585], ["Se", "4i", 0.1717, 0, 0.1021], ["Se", "4i", 0.1677, 0, 0.5815], ["Se", "4i", 0.4919, 0, 0.7348]], "relaxed_in": "r²SCAN+rVV10", "starting_structure": "a calculated one from the Alexandria database"}, "values": {"band_gap_eV": 1.68, "gap_type": "indirect", "least_direct_gap_eV": 1.74, "band_gap_with_spin_orbit_eV": null}, "ground_state": {"method": "r²SCAN+rVV10", "program": "dft", "energy_above_hull_meV_per_atom": 63, "band_gap_eV": 1.06, "band_gap_with_spin_orbit_eV": 1.0, "magnetic_order": "antiferromagnetic"}, "notes_on_the_results": {"notes": ["HSE06 with spin–orbit coupling isn't set up here for magnets. The change that the coupling makes in r²SCAN+rVV10 would leave a gap of 1.61 eV, but what it does to this partly filled shell there needn't hold in HSE06."]}, "run_times": {"this_property": ["HSE06 single point with band energies, 2 runs (18 atoms, 18 k-points, bands at 8 k-points, spin-polarised): 41 to 51 min each on 32 vCPUs (Intel Xeon).", "PBEsol+U single point, 2 runs (18 atoms, 8 k-points, spin-polarised): 2.2 to 21 min each on 4 vCPUs (Intel Xeon).", "PBEsol+U search for the lowest filling of the orbitals (18 atoms, 8 k-points, spin-polarised, light settings): 6.7 min on 4 vCPUs (Intel Xeon).", "Together these used 51 vCPU-hours."]}}